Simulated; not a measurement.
{"material": "WSi₂ on diamond(111)", "family": "contacts to diamond", "design": {"semiconductor": "diamond", "face": "(111)", "contact": "WSi2", "termination": null}, "name": "WSi₂ on diamond(111)", "semiconductor": "diamond", "semiconductor_face": "(111)", "contact": "WSi2", "contact_structure": "MoSi₂ type", "contact_space_group": "I4/mmm", "spin": "none, so any magnetic order is left out", "terminating_element": null, "segregated_element": null, "method": "Periodic cells of alternating semiconductor and contact, each with two interfaces and its own orientation of the contact, which takes the strain. The learned potential PET-MAD chose each cell's endings and arrangement. Our DFT code then relaxed all but the semiconductor's middle in r²SCAN (PAW, 480 eV). A barrier joins r²SCAN's Fermi level to the bulk's HSE06 band edges through the electrostatic potential in that middle, with spin–orbit coupling in the valence edge. It and the interface energy are means of the cell's two interfaces. The interface energy is against the bulk semiconductor and the strained contact, whose strain energy is the learned potential's, at the chemical potentials given, which are in the middle of any range that is left free, and against the pure element for any added atoms. That with no reservoir has each cell at the potentials that favour it least, of those that the two crystals allow. A relaxation has settled once its forces are under 0.12 eV/Å and the next step promises under 0.03 eV, or once they are under 0.35 eV/Å and two steps have gained under 0.03 eV.", "check_against_measurements": {"summary": "This method failed its comparison with measurements on such contacts. Against published hole barriers of 38 contacts on bare or terminated diamond, it was 0.62 eV off (root mean square), and 0.31 eV too high on average. The difference between two contacts or terminations was 0.66 eV off, which ties with the 0.67 eV of predicting none. Compounds and interface energies are unchecked. That comparison came before terminated faces were made to keep their order, and a rerun of most of those cases was no better. The calculated gap is 5.30 eV, against a measured 5.47 (as quoted by Baumann and Nemanich, Journal of Applied Physics 83, 2072, 1998). So these values are this method's, and aren't known to be a real contact's.", "properties": {}}, "notes": ["every interface is clean and at 0 K; the search lets the outer 3 to 4 Å of each crystal mix, which for a reactive metal can take up most or all of the contact, as that may be only 11 Å thick", "the search is short and can miss the lowest arrangement, and the barriers have no image lowering or band bending", "the k-mesh is shifted to leave out the zone's centre, so states at a band's very edge aren't sampled; a negative barrier means that the Fermi level lies in the band, and its size is rough", "VASP supplied the band edges' small steps from the k-mesh to the true extrema, and the spin–orbit shift"], "electron_barrier_eV": 4.31, "hole_barrier_eV": 0.99, "hse06_band_gap_eV": 5.3, "interface_energy_J_per_m2": 3.65, "interface_energy_with_no_reservoir_J_per_m2": 3.65, "values_are": "means over the cells", "cells_without_a_result": 0, "barrier_standard_error_eV": 0.32, "barrier_standard_error_is": "from these cells' scatter", "chemical_potentials_against_the_elements_eV": {"C": 0.0, "W": -0.47, "Si": -0.23}, "cells": [{"contact_face": "(001)", "contact_strains_percent": [-0.2, -4.0], "area_angstrom2": 49.4, "formula": "C180Si40W20", "electron_barrier_eV": 3.99, "hole_barrier_eV": 1.3, "interface_energy_J_per_m2": 3.63, "k_mesh": [6, 2, 1], "largest_force_eV_per_angstrom": 0.268, "relaxation_settled": true, "thickest_mixed_layer_angstrom": 0.0, "contact_atoms": 60, "contact_atoms_over_3.6_angstrom_from_the_semiconductors": 40, "structure_from_the_learned_potential": {"lattice_angstrom": [[0.0, 4.361, 0.0], [-11.33, -2.18, 0.0], [-5.048, 0.771, 37.005]], "species": ["Si", "Si", "Si", "Si", "Si", "W", "W", "W", "W", "W", "Si", "Si", "Si", "Si", "Si", "C", "C", "C", "C", "C", "C", "C", "C", "C", "C", "C", "C", "C", "C", "C", "C", "C", "C", "C", "C", "C", "C", "C", "C", "C", "C", "C", "C", "C", "C", "C", "C", "C", "C", "C", "C", "C", "C", "C", "C", "C", "C", "C", "C", "C", "C", "C", "C", "C", "C", "C", "C", "C", "C", "C", "C", "C", "C", "C", "C", "C", "C", "C", "C", "C", "C", "C", "C", "C", "C", "C", "C", "C", "C", "C", "C", "C", "C", "C", "C", "C", "C", "C", "C", "C", "C", "C", "C", "C", "C", "C", "C", "C", "C", "C", "C", "C", "C", "C", "C", "C", "C", "C", "C", "C", "C", "C", "C", "C", "C", "C", "C", "C", "C", "C", "C", "C", "C", "C", "C", "C", "C", "C", "C", "C", "C", "C", "C", "C", "C", "C", "C", "C", "C", "C", "C", "C", "C", "C", "C", "C", "C", "C", "C", "C", "C", "C", "C", "C", "C", "C", "C", "C", "C", "C", "C", "C", "C", "C", "C", "C", "C", "C", "C", "C", "C", "C", "C", "C", "C", "C", "C", "C", "C", "C", "C", "C", "C", "C", "C", "Si", "Si", "Si", "Si", "Si", "W", "W", "W", "W", "W", "Si", "Si", "Si", "Si", "Si", "Si", "Si", "Si", "Si", "Si", "W", "W", "W", "W", "W", "Si", "Si", "Si", "Si", "Si", "Si", "Si", "Si", "Si", "Si", "W", "W", "W", "W", "W", "Si", "Si", "Si", "Si", "Si"], "cartesian_positions_angstrom": [[-2.259, -0.023, -14.957], [-9.059, 2.158, -14.958], [-6.791, -0.026, -14.92], [-4.53, 2.154, -14.919], [0.004, 2.158, -14.875], [-2.257, 2.16, -13.755], [-9.068, -0.021, -13.755], [-6.758, 2.153, -13.563], [-4.568, -0.028, -13.557], [0.004, 4.336, -13.455], [-2.318, -0.008, -12.408], [-9.001, 2.174, -12.406], [-6.975, -0.027, -12.34], [-4.347, 2.151, -12.337], [0.005, 2.152, -12.142], [-2.488, 0.006, -10.546], [-8.825, 2.191, -10.541], [-3.802, 2.18, -10.531], [-7.508, -0.004, -10.534], [-6.295, 2.171, -10.524], [0.013, -0.01, -10.516], [-5.015, -0.006, -10.521], [-1.206, 2.166, -10.502], [-10.105, -0.004, -10.501], [-8.812, 0.718, -10.083], [-2.492, 2.898, -10.079], [-3.768, 0.721, -10.059], [-7.537, -1.462, -10.058], [-10.081, -1.45, -10.036], [-1.231, 0.718, -10.038], [-5.046, 2.912, -10.043], [-6.267, 0.729, -10.046], [0.007, 2.918, -9.973], [-8.809, 0.718, -8.494], [-2.512, 2.904, -8.491], [-3.769, 0.723, -8.483], [-7.547, -1.451, -8.483], [-1.244, 0.723, -8.468], [-10.07, -1.457, -8.465], [-5.033, 2.909, -8.469], [-6.28, 0.731, -8.472], [0.006, 2.918, -8.441], [-2.508, 1.454, -7.976], [-8.807, -0.73, -7.971], [-3.769, 3.633, -7.972], [-7.551, 1.454, -7.976], [-10.061, 1.452, -7.956], [-5.026, 1.454, -7.963], [-6.284, -0.726, -7.966], [-1.257, 3.632, -7.957], [-11.323, -0.724, -7.951], [-3.775, -0.728, -6.422], [-2.517, 1.457, -6.424], [-8.808, -0.724, -6.422], [-7.547, 1.45, -6.422], [-10.06, 1.456, -6.416], [-6.293, -0.726, -6.421], [-5.032, 1.459, -6.42], [-11.323, -0.727, -6.411], [-1.263, 3.635, -6.417], [-2.517, 0.003, -5.908], [-5.032, 0.003, -5.909], [-8.803, 2.183, -5.907], [-6.292, 2.182, -5.907], [-1.257, 2.181, -5.906], [-7.551, -0.001, -5.906], [-3.772, 2.182, -5.907], [-10.063, 0.004, -5.905], [0.003, -0.003, -5.906], [-2.52, 0.001, -4.366], [-5.028, -0.003, -4.367], [-8.807, 2.181, -4.365], [-1.256, 2.179, -4.367], [-6.29, 2.179, -4.366], [-3.776, 2.181, -4.367], [-11.326, 2.181, -4.365], [-10.067, -0.004, -4.369], [-7.548, 0.001, -4.366], [-5.033, 2.906, -3.854], [-2.515, 2.905, -3.856], [-3.775, 0.729, -3.852], [0.005, 2.905, -3.854], [-1.258, 0.728, -3.852], [-8.81, 0.725, -3.856], [-10.066, -1.454, -3.85], [-6.287, 0.725, -3.855], [-7.548, -1.453, -3.854], [-5.036, 2.907, -2.313], [-2.518, 2.907, -2.313], [-3.777, 0.727, -2.313], [0.0, 2.907, -2.313], [-1.259, 0.727, -2.313], [-8.812, 0.727, -2.313], [-10.071, -1.454, -2.313], [-6.294, 0.727, -2.313], [-7.553, -1.454, -2.313], [-3.777, -0.727, -1.799], [-1.259, 3.634, -1.799], [-2.518, 1.454, -1.799], [-10.071, 1.454, -1.799], [0.0, 1.454, -1.799], [-7.553, 1.454, -1.799], [-8.812, -0.727, -1.799], [-5.036, 1.454, -1.799], [-6.294, -0.727, -1.799], [-3.777, -0.727, -0.257], [-1.259, 3.634, -0.257], [-2.518, 1.454, -0.257], [-10.071, 1.454, -0.257], [0.0, 1.454, -0.257], [-7.553, 1.454, -0.257], [-8.812, -0.727, -0.257], [-5.036, 1.454, -0.257], [-6.294, -0.727, -0.257], [-2.518, 0.0, 0.257], [0.0, 4.361, 0.257], [-1.259, 2.18, 0.257], [-8.812, 2.18, 0.257], [-10.071, 0.0, 0.257], [-6.294, 2.18, 0.257], [-7.553, 0.0, 0.257], [-3.777, 2.18, 0.257], [-5.036, 0.0, 0.257], [-2.518, 0.0, 1.799], [0.0, 4.361, 1.799], [-1.259, 2.18, 1.799], [-8.812, 2.18, 1.799], [-10.071, 0.0, 1.799], [-6.294, 2.18, 1.799], [-7.553, 0.0, 1.799], [-3.777, 2.18, 1.799], [-5.036, 0.0, 1.799], [-1.259, 0.727, 2.313], [-10.071, -1.454, 2.313], [0.0, 2.907, 2.313], [-7.553, -1.454, 2.313], [-8.812, 0.727, 2.313], [-5.036, 2.907, 2.313], [-6.294, 0.727, 2.313], [-2.518, 2.907, 2.313], [-3.777, 0.727, 2.313], [-1.255, 0.725, 3.858], [-10.068, -1.457, 3.856], [0.002, 2.904, 3.858], [-7.553, -1.454, 3.859], [-8.805, 0.728, 3.853], [-5.028, 2.911, 3.852], [-6.293, 0.722, 3.853], [-2.512, 2.9, 3.856], [-3.771, 0.724, 3.851], [-3.764, 3.634, 4.363], [-5.031, 1.455, 4.357], [0.003, 1.45, 4.369], [-6.294, -0.73, 4.366], [-10.066, 1.449, 4.363], [-2.516, 1.448, 4.371], [-7.549, 1.451, 4.372], [-8.812, -0.722, 4.372], [-1.257, 3.634, 4.372], [-3.764, 3.638, 5.901], [-5.034, 1.454, 5.894], [-6.297, -0.729, 5.904], [-11.335, -0.722, 5.911], [-10.071, 1.457, 5.903], [-2.524, 1.457, 5.92], [-7.548, 1.457, 5.92], [-8.812, -0.73, 5.92], [-1.255, 3.627, 5.921], [-5.031, -0.009, 6.382], [-3.787, 2.188, 6.409], [-10.078, 0.001, 6.411], [-6.285, 2.181, 6.409], [-11.322, 2.18, 6.411], [-8.811, 2.178, 6.422], [-1.264, 2.179, 6.425], [-7.554, 0.006, 6.431], [-2.507, 0.006, 6.438], [-5.03, -0.009, 7.918], [-6.275, 2.175, 7.975], [-3.793, 2.182, 7.98], [-10.086, -0.006, 7.989], [-11.311, 2.176, 7.988], [-8.808, 2.184, 7.996], [-1.252, 2.19, 7.995], [-7.54, 0.006, 8.026], [-2.524, 0.004, 8.034], [-3.816, 0.739, 8.443], [-6.246, 0.733, 8.442], [-5.038, 2.914, 8.447], [-10.053, -1.452, 8.467], [-0.009, 2.909, 8.467], [-8.845, 0.731, 8.48], [-1.219, 0.738, 8.478], [-2.536, 2.891, 8.487], [-7.525, 2.895, 8.484], [-5.048, 0.75, 10.08], [-9.39, 0.746, 10.281], [-0.685, 0.749, 10.283], [-2.715, 2.91, 10.347], [-7.364, 2.91, 10.348], [-5.04, 2.93, 11.394], [-9.611, -1.432, 11.506], [-0.47, 2.93, 11.511], [-2.778, 0.744, 11.699], [-7.303, 0.744, 11.704], [-5.039, 0.746, 12.814], [-9.573, 0.746, 12.864], [-0.507, 0.746, 12.865], [-2.775, 2.924, 12.899], [-7.302, 2.924, 12.9], [-5.041, 2.927, 14.164], [-2.778, 0.746, 14.202], [-9.576, -1.433, 14.17], [-7.306, 0.746, 14.203], [-0.508, 2.927, 14.17], [-7.31, 2.928, 15.516], [-5.043, 0.748, 15.506], [-0.506, 0.748, 15.506], [-9.581, 0.748, 15.506], [-2.777, 2.928, 15.515], [-5.042, 2.927, 16.809], [-2.776, 0.746, 16.808], [-9.576, -1.434, 16.808], [-7.308, 0.746, 16.808], [-0.509, 2.927, 16.808], [-7.309, 2.927, 18.141], [-5.043, 0.746, 18.14], [-0.51, 0.746, 18.142], [-9.576, 0.746, 18.143], [-2.776, 2.927, 18.14], [-9.582, -1.434, 19.448], [-7.311, 0.748, 19.438], [-2.778, 0.748, 19.436], [-0.506, 2.927, 19.447], [-5.044, 2.928, 19.446], [-7.307, 2.927, 20.747], [-5.042, 0.747, 20.783], [-0.509, 0.745, 20.779], [-9.577, 0.745, 20.78], [-2.78, 2.927, 20.746]]}, "structure_relaxed_in_r2scan": {"lattice_angstrom": [[0.0, 4.361, 0.0], [-11.33, -2.18, 0.0], [-5.024, 0.783, 37.143]], "species": ["Si", "Si", "Si", "Si", "Si", "W", "W", "W", "W", "W", "Si", "Si", "Si", "Si", "Si", "C", "C", "C", "C", "C", "C", "C", "C", "C", "C", "C", "C", "C", "C", "C", "C", "C", "C", "C", "C", "C", "C", "C", "C", "C", "C", "C", "C", "C", "C", "C", "C", "C", "C", "C", "C", "C", "C", "C", "C", "C", "C", "C", "C", "C", "C", "C", "C", "C", "C", "C", "C", "C", "C", "C", "C", "C", "C", "C", "C", "C", "C", "C", "C", "C", "C", "C", "C", "C", "C", "C", "C", "C", "C", "C", "C", "C", "C", "C", "C", "C", "C", "C", "C", "C", "C", "C", "C", "C", "C", "C", "C", "C", "C", "C", "C", "C", "C", "C", "C", "C", "C", "C", "C", "C", "C", "C", "C", "C", "C", "C", "C", "C", "C", "C", "C", "C", "C", "C", "C", "C", "C", "C", "C", "C", "C", "C", "C", "C", "C", "C", "C", "C", "C", "C", "C", "C", "C", "C", "C", "C", "C", "C", "C", "C", "C", "C", "C", "C", "C", "C", "C", "C", "C", "C", "C", "C", "C", "C", "C", "C", "C", "C", "C", "C", "C", "C", "C", "C", "C", "C", "C", "C", "C", "C", "C", "C", "C", "C", "C", "Si", "Si", "Si", "Si", "Si", "W", "W", "W", "W", "W", "Si", "Si", "Si", "Si", "Si", "Si", "Si", "Si", "Si", "Si", "W", "W", "W", "W", "W", "Si", "Si", "Si", "Si", "Si", "Si", "Si", "Si", "Si", "Si", "W", "W", "W", "W", "W", "Si", "Si", "Si", "Si", "Si"], "cartesian_positions_angstrom": [[-2.29, -0.016, -15.025], [-9.067, 2.15, -15.017], [-6.842, -0.03, -14.978], [-4.522, 2.152, -14.981], [-0.017, 2.152, -14.947], [-2.266, 2.164, -13.826], [-9.1, -0.03, -13.804], [-6.749, 2.148, -13.633], [-4.609, -0.033, -13.628], [-0.011, 4.326, -13.533], [-2.349, 0.009, -12.45], [-9.005, 2.166, -12.446], [-6.996, -0.027, -12.386], [-4.34, 2.15, -12.384], [-0.034, 2.153, -12.173], [-2.5, 0.006, -10.555], [-8.83, 2.188, -10.552], [-3.812, 2.176, -10.548], [-7.524, -0.004, -10.549], [-6.304, 2.173, -10.496], [-0.005, -0.013, -10.476], [-5.023, -0.003, -10.496], [-1.209, 2.176, -10.514], [-10.117, -0.01, -10.518], [-8.821, 0.717, -10.099], [-2.513, 2.897, -10.098], [-3.773, 0.722, -10.061], [-7.552, -1.459, -10.064], [-10.089, -1.456, -10.042], [-1.246, 0.727, -10.038], [-5.054, 2.915, -10.05], [-6.278, 0.73, -10.051], [0.004, 2.919, -9.965], [-8.812, 0.725, -8.506], [-2.514, 2.902, -8.506], [-3.779, 0.723, -8.486], [-7.56, -1.456, -8.488], [-1.255, 0.728, -8.47], [-10.071, -1.454, -8.47], [-5.044, 2.914, -8.47], [-6.284, 0.728, -8.47], [-0.001, 2.918, -8.436], [-2.52, 1.453, -7.979], [-8.811, -0.722, -7.976], [-3.773, 3.632, -7.982], [-7.552, 1.454, -7.979], [-10.067, 1.455, -7.962], [-5.034, 1.458, -7.968], [-6.301, -0.729, -7.973], [-1.264, 3.638, -7.959], [-11.328, -0.726, -7.954], [-3.775, -0.729, -6.431], [-2.519, 1.455, -6.427], [-8.812, -0.722, -6.425], [-7.553, 1.45, -6.427], [-10.063, 1.455, -6.422], [-6.299, -0.726, -6.426], [-5.034, 1.455, -6.422], [-11.331, -0.724, -6.414], [-1.265, 3.631, -6.42], [-2.52, 0.001, -5.911], [-5.035, -0.002, -5.915], [-8.808, 2.184, -5.908], [-6.295, 2.18, -5.915], [-1.264, 2.18, -5.905], [-7.554, -0.0, -5.91], [-3.776, 2.182, -5.913], [-10.069, 0.002, -5.907], [-0.0, -0.001, -5.912], [-2.516, -0.003, -4.368], [-5.034, -0.001, -4.369], [-8.806, 2.181, -4.364], [-1.261, 2.182, -4.366], [-6.295, 2.18, -4.371], [-3.776, 2.181, -4.369], [-11.331, 2.18, -4.369], [-10.07, -0.001, -4.367], [-7.554, -0.001, -4.367], [-5.036, 2.906, -3.856], [-2.519, 2.905, -3.852], [-3.774, 0.726, -3.857], [0.0, 2.907, -3.854], [-1.26, 0.729, -3.854], [-8.812, 0.727, -3.853], [-10.069, -1.455, -3.855], [-6.294, 0.726, -3.857], [-7.55, -1.454, -3.852], [-5.036, 2.907, -2.313], [-2.518, 2.907, -2.313], [-3.777, 0.727, -2.313], [0.0, 2.907, -2.313], [-1.259, 0.727, -2.313], [-8.812, 0.727, -2.313], [-10.071, -1.454, -2.313], [-6.294, 0.727, -2.313], [-7.553, -1.454, -2.313], [-3.777, -0.727, -1.799], [-1.259, 3.634, -1.799], [-2.518, 1.454, -1.799], [-10.071, 1.454, -1.799], [0.0, 1.454, -1.799], [-7.553, 1.454, -1.799], [-8.812, -0.727, -1.799], [-5.036, 1.454, -1.799], [-6.294, -0.727, -1.799], [-3.777, -0.727, -0.257], [-1.259, 3.634, -0.257], [-2.518, 1.454, -0.257], [-10.071, 1.454, -0.257], [0.0, 1.454, -0.257], [-7.553, 1.454, -0.257], [-8.812, -0.727, -0.257], [-5.036, 1.454, -0.257], [-6.294, -0.727, -0.257], [-2.518, 0.0, 0.257], [0.0, 4.361, 0.257], [-1.259, 2.18, 0.257], [-8.812, 2.18, 0.257], [-10.071, 0.0, 0.257], [-6.294, 2.18, 0.257], [-7.553, 0.0, 0.257], [-3.777, 2.18, 0.257], [-5.036, 0.0, 0.257], [-2.518, 0.0, 1.799], [0.0, 4.361, 1.799], [-1.259, 2.18, 1.799], [-8.812, 2.18, 1.799], [-10.071, 0.0, 1.799], [-6.294, 2.18, 1.799], [-7.553, 0.0, 1.799], [-3.777, 2.18, 1.799], [-5.036, 0.0, 1.799], [-1.259, 0.727, 2.313], [-10.071, -1.454, 2.313], [0.0, 2.907, 2.313], [-7.553, -1.454, 2.313], [-8.812, 0.727, 2.313], [-5.036, 2.907, 2.313], [-6.294, 0.727, 2.313], [-2.518, 2.907, 2.313], [-3.777, 0.727, 2.313], [-1.26, 0.724, 3.857], [-10.071, -1.454, 3.859], [-0.002, 2.905, 3.858], [-7.554, -1.457, 3.853], [-8.807, 0.728, 3.86], [-5.034, 2.91, 3.851], [-6.296, 0.724, 3.855], [-2.514, 2.903, 3.855], [-3.772, 0.728, 3.856], [-3.768, 3.633, 4.365], [-5.037, 1.456, 4.361], [-0.004, 1.451, 4.371], [-6.3, -0.73, 4.364], [-10.07, 1.45, 4.368], [-2.513, 1.452, 4.373], [-7.55, 1.454, 4.371], [-8.808, -0.728, 4.374], [-1.26, 3.634, 4.374], [-3.768, 3.632, 5.905], [-5.033, 1.455, 5.9], [-6.297, -0.734, 5.902], [-11.331, -0.732, 5.917], [-10.066, 1.451, 5.915], [-2.517, 1.45, 5.922], [-7.549, 1.449, 5.92], [-8.807, -0.728, 5.926], [-1.257, 3.63, 5.924], [-5.035, -0.011, 6.378], [-3.776, 2.181, 6.415], [-10.076, -0.008, 6.412], [-6.291, 2.179, 6.416], [-11.322, 2.172, 6.414], [-8.805, 2.181, 6.429], [-1.26, 2.18, 6.43], [-7.547, 0.002, 6.444], [-2.513, 0.002, 6.445], [-5.031, -0.013, 7.91], [-6.277, 2.178, 7.983], [-3.787, 2.178, 7.985], [-10.085, -0.01, 7.991], [-11.312, 2.17, 7.994], [-8.807, 2.183, 8.007], [-1.258, 2.184, 8.005], [-7.544, 0.005, 8.037], [-2.52, 0.005, 8.039], [-3.819, 0.73, 8.463], [-6.244, 0.731, 8.46], [-5.033, 2.916, 8.417], [-10.059, -1.452, 8.437], [-0.007, 2.908, 8.437], [-8.841, 0.728, 8.49], [-1.224, 0.73, 8.491], [-2.532, 2.896, 8.5], [-7.532, 2.897, 8.5], [-5.044, 0.754, 10.116], [-9.373, 0.753, 10.326], [-0.696, 0.757, 10.328], [-2.7, 2.898, 10.392], [-7.373, 2.92, 10.393], [-5.035, 2.942, 11.476], [-9.634, -1.421, 11.57], [-0.445, 2.94, 11.573], [-2.793, 0.743, 11.754], [-7.287, 0.756, 11.759], [-5.04, 0.755, 12.889], [-9.544, 0.756, 12.921], [-0.534, 0.754, 12.921], [-2.762, 2.923, 12.962], [-7.316, 2.937, 12.963], [-5.039, 2.936, 14.251], [-2.778, 0.751, 14.258], [-9.583, -1.425, 14.242], [-7.301, 0.756, 14.26], [-0.496, 2.936, 14.242], [-7.306, 2.935, 15.575], [-5.039, 0.755, 15.57], [-0.501, 0.755, 15.568], [-9.58, 0.756, 15.569], [-2.772, 2.934, 15.575], [-5.039, 2.935, 16.876], [-2.772, 0.754, 16.881], [-9.575, -1.425, 16.875], [-7.307, 0.756, 16.88], [-0.505, 2.935, 16.876], [-7.307, 2.936, 18.203], [-5.039, 0.755, 18.208], [-0.505, 0.755, 18.209], [-9.575, 0.755, 18.208], [-2.773, 2.935, 18.205], [-9.58, -1.426, 19.514], [-7.307, 0.756, 19.506], [-2.773, 0.755, 19.512], [-0.502, 2.934, 19.516], [-5.038, 2.936, 19.515], [-7.302, 2.939, 20.822], [-5.039, 0.754, 20.834], [-0.497, 0.754, 20.843], [-9.583, 0.754, 20.84], [-2.778, 2.934, 20.829]]}}, {"contact_face": "(110)", "contact_strains_percent": [-3.2, -4.0], "area_angstrom2": 32.9, "formula": "C120Si24W12", "electron_barrier_eV": 4.62, "hole_barrier_eV": 0.67, "interface_energy_J_per_m2": 3.68, "k_mesh": [6, 4, 1], "largest_force_eV_per_angstrom": 0.322, "relaxation_settled": true, "thickest_mixed_layer_angstrom": 0.0, "contact_atoms": 36, "contact_atoms_over_3.6_angstrom_from_the_semiconductors": 24, "structure_from_the_learned_potential": {"lattice_angstrom": [[0.0, 4.361, 0.0], [-7.553, 0.0, 0.0], [-0.635, -0.366, 34.78]], "species": ["Si", "Si", "Si", "Si", "W", "W", "W", "W", "Si", "Si", "Si", "Si", "C", "C", "C", "C", "C", "C", "C", "C", "C", "C", "C", "C", "C", "C", "C", "C", "C", "C", "C", "C", "C", "C", "C", "C", "C", "C", "C", "C", "C", "C", "C", "C", "C", "C", "C", "C", "C", "C", "C", "C", "C", "C", "C", "C", "C", "C", "C", "C", "C", "C", "C", "C", "C", "C", "C", "C", "C", "C", "C", "C", "C", "C", "C", "C", "C", "C", "C", "C", "C", "C", "C", "C", "C", "C", "C", "C", "C", "C", "C", "C", "C", "C", "C", "C", "C", "C", "C", "C", "C", "C", "C", "C", "C", "C", "C", "C", "C", "C", "C", "C", "C", "C", "C", "C", "C", "C", "C", "C", "C", "C", "C", "C", "C", "C", "C", "C", "C", "C", "C", "C", "Si", "Si", "Si", "Si", "W", "W", "W", "W", "Si", "Si", "Si", "Si", "Si", "Si", "W", "W", "Si", "Si", "Si", "Si", "W", "W", "Si", "Si"], "cartesian_positions_angstrom": [[-4.411, 3.286, -14.972], [-0.634, 1.106, -14.972], [-3.133, 1.073, -14.976], [-6.91, 3.253, -14.976], [-1.884, 3.271, -15.017], [-5.66, 1.09, -15.017], [-3.771, 2.177, -12.868], [-7.548, 4.358, -12.868], [-1.239, 2.163, -12.482], [-2.516, 0.012, -12.479], [-5.016, 4.343, -12.482], [-6.293, 2.193, -12.481], [-3.768, 2.18, -10.555], [-7.542, 4.364, -10.552], [-1.252, 2.191, -10.512], [-2.506, 4.359, -10.51], [-6.289, 2.181, -10.513], [-5.03, 0.005, -10.511], [0.008, 2.914, -10.029], [-1.248, 0.732, -10.038], [-3.769, 0.727, -10.036], [-6.284, 0.732, -10.032], [-5.028, 2.908, -10.043], [-2.512, 2.908, -10.035], [-7.548, 2.915, -8.466], [-2.511, 2.916, -8.473], [-3.773, 0.734, -8.471], [-1.247, 0.734, -8.472], [-6.287, 0.733, -8.467], [-5.031, 2.913, -8.479], [-1.253, 3.642, -7.964], [-6.288, 3.64, -7.959], [0.009, 1.462, -7.963], [-5.028, 1.463, -7.962], [-2.511, 1.46, -7.969], [-3.773, 3.639, -7.967], [-6.287, 3.637, -6.412], [-1.25, 3.635, -6.42], [-3.768, 3.64, -6.421], [-5.025, 1.452, -6.42], [-7.539, 1.457, -6.42], [-2.513, 1.455, -6.422], [-5.025, 0.002, -5.902], [0.005, 4.366, -5.906], [-6.28, 2.18, -5.906], [-3.77, 2.186, -5.908], [-2.507, 0.002, -5.906], [-1.25, 2.179, -5.912], [-3.778, 2.186, -4.368], [-1.255, 2.185, -4.369], [-5.035, 0.001, -4.364], [-2.518, 4.365, -4.366], [0.006, 4.361, -4.367], [-6.288, 2.185, -4.366], [-3.776, 0.733, -3.855], [-5.033, 2.912, -3.85], [-1.254, 0.729, -3.857], [-2.516, 2.909, -3.856], [-6.291, 0.731, -3.852], [-7.547, 2.908, -3.853], [-3.777, 0.727, -2.313], [-5.036, 2.907, -2.313], [-1.259, 0.727, -2.313], [-2.518, 2.907, -2.313], [-6.294, 0.727, -2.313], [-7.553, 2.907, -2.313], [-2.518, 1.454, -1.799], [-3.777, 3.634, -1.799], [0.0, 1.454, -1.799], [-1.259, 3.634, -1.799], [-5.036, 1.454, -1.799], [-6.294, 3.634, -1.799], [-2.518, 1.454, -0.257], [-3.777, 3.634, -0.257], [0.0, 1.454, -0.257], [-1.259, 3.634, -0.257], [-5.036, 1.454, -0.257], [-6.294, 3.634, -0.257], [-1.259, 2.18, 0.257], [-2.518, 4.361, 0.257], [-6.294, 2.18, 0.257], [0.0, 4.361, 0.257], [-3.777, 2.18, 0.257], [-5.036, 4.361, 0.257], [-1.259, 2.18, 1.799], [-2.518, 4.361, 1.799], [-6.294, 2.18, 1.799], [0.0, 4.361, 1.799], [-3.777, 2.18, 1.799], [-5.036, 4.361, 1.799], [0.0, 2.907, 2.313], [-1.259, 0.727, 2.313], [-5.036, 2.907, 2.313], [-6.294, 0.727, 2.313], [-2.518, 2.907, 2.313], [-3.777, 0.727, 2.313], [-0.005, 2.906, 3.851], [-1.264, 0.727, 3.853], [-5.041, 2.907, 3.851], [-6.302, 0.727, 3.857], [-2.523, 2.905, 3.855], [-3.779, 0.729, 3.854], [-7.562, 1.455, 4.369], [-5.039, 1.454, 4.365], [-6.301, 3.631, 4.368], [-2.521, 1.453, 4.372], [-3.784, 3.634, 4.366], [-1.262, 3.634, 4.365], [-0.003, 1.452, 5.913], [-2.523, 1.444, 5.914], [-5.041, 1.447, 5.906], [-3.775, 3.632, 5.91], [-6.294, 3.628, 5.913], [-1.263, 3.628, 5.91], [-6.294, 2.174, 6.425], [-7.553, 4.357, 6.415], [-5.035, 4.357, 6.417], [-3.782, 2.176, 6.414], [-2.518, 4.354, 6.428], [-1.265, 2.174, 6.425], [-6.295, 2.179, 7.992], [-3.774, 2.18, 7.98], [-5.034, -0.004, 7.982], [-2.515, 4.359, 7.993], [-1.263, 2.184, 7.993], [-7.55, 4.358, 7.981], [-7.555, 2.91, 8.466], [-5.031, 2.902, 8.462], [-1.252, 0.724, 8.461], [-3.778, 0.728, 8.461], [-6.291, 0.722, 8.503], [-2.522, 2.908, 8.51], [-1.264, 0.74, 10.429], [-5.04, 2.92, 10.43], [-7.542, 2.891, 10.434], [-3.765, 0.711, 10.432], [-6.288, 0.729, 10.818], [-2.511, 2.91, 10.82], [-0.631, 3.996, 12.969], [-4.407, 1.816, 12.969], [-5.657, 3.977, 12.922], [-1.881, 1.797, 12.923], [-6.936, 1.831, 12.923], [-3.16, 4.012, 12.923], [-3.777, 0.72, 15.206], [-7.554, 2.901, 15.206], [-2.521, 2.904, 15.24], [-6.298, 0.724, 15.24], [-5.039, 2.906, 15.206], [-1.263, 0.726, 15.206], [-5.665, 3.99, 17.523], [-1.889, 1.81, 17.523], [-4.41, 1.813, 17.491], [-0.633, 3.993, 17.491], [-6.927, 1.815, 17.523], [-3.151, 3.996, 17.523]]}, "structure_relaxed_in_r2scan": {"lattice_angstrom": [[0.0, 4.361, 0.0], [-7.553, 0.0, 0.0], [-0.632, -0.365, 34.845]], "species": ["Si", "Si", "Si", "Si", "W", "W", "W", "W", "Si", "Si", "Si", "Si", "C", "C", "C", "C", "C", "C", "C", "C", "C", "C", "C", "C", "C", "C", "C", "C", "C", "C", "C", "C", "C", "C", "C", "C", "C", "C", "C", "C", "C", "C", "C", "C", "C", "C", "C", "C", "C", "C", "C", "C", "C", "C", "C", "C", "C", "C", "C", "C", "C", "C", "C", "C", "C", "C", "C", "C", "C", "C", "C", "C", "C", "C", "C", "C", "C", "C", "C", "C", "C", "C", "C", "C", "C", "C", "C", "C", "C", "C", "C", "C", "C", "C", "C", "C", "C", "C", "C", "C", "C", "C", "C", "C", "C", "C", "C", "C", "C", "C", "C", "C", "C", "C", "C", "C", "C", "C", "C", "C", "C", "C", "C", "C", "C", "C", "C", "C", "C", "C", "C", "C", "Si", "Si", "Si", "Si", "W", "W", "W", "W", "Si", "Si", "Si", "Si", "Si", "Si", "W", "W", "Si", "Si", "Si", "Si", "W", "W", "Si", "Si"], "cartesian_positions_angstrom": [[-4.417, 3.283, -14.98], [-0.641, 1.102, -14.98], [-3.135, 1.068, -14.978], [-6.912, 3.248, -14.978], [-1.888, 3.264, -15.021], [-5.665, 1.084, -15.02], [-3.793, 2.168, -12.847], [-7.57, 4.349, -12.848], [-1.279, 2.148, -12.525], [-2.539, 0.006, -12.522], [-5.055, 4.327, -12.523], [-6.316, 2.187, -12.521], [-3.779, 2.173, -10.569], [-7.557, 4.363, -10.572], [-1.27, 2.183, -10.5], [-2.521, 4.349, -10.5], [-6.3, 2.172, -10.496], [-5.048, -0.004, -10.496], [-0.009, 2.911, -10.049], [-1.264, 0.722, -10.05], [-3.784, 0.72, -10.045], [-6.298, 0.724, -10.041], [-5.036, 2.896, -10.044], [-2.524, 2.903, -10.043], [-7.549, 2.907, -8.475], [-2.519, 2.903, -8.476], [-3.772, 0.726, -8.472], [-1.26, 0.726, -8.478], [-6.294, 0.728, -8.472], [-5.034, 2.907, -8.475], [-1.262, 3.63, -7.971], [-6.289, 3.633, -7.97], [-0.003, 1.456, -7.967], [-5.035, 1.453, -7.969], [-2.514, 1.452, -7.963], [-3.776, 3.634, -7.97], [-6.294, 3.635, -6.425], [-1.26, 3.636, -6.42], [-3.781, 3.633, -6.423], [-5.042, 1.451, -6.421], [-7.552, 1.455, -6.419], [-2.519, 1.451, -6.419], [-5.038, -0.002, -5.906], [0.001, 4.361, -5.908], [-6.296, 2.184, -5.906], [-3.781, 2.178, -5.915], [-2.524, -0.002, -5.906], [-1.261, 2.18, -5.911], [-3.774, 2.186, -4.372], [-1.257, 2.177, -4.368], [-5.03, 0.003, -4.363], [-2.517, 4.358, -4.363], [-0.003, 4.358, -4.365], [-6.294, 2.173, -4.362], [-3.773, 0.734, -3.856], [-5.036, 2.906, -3.856], [-1.26, 0.726, -3.853], [-2.514, 2.904, -3.854], [-6.296, 0.72, -3.852], [-7.554, 2.904, -3.855], [-3.777, 0.727, -2.313], [-5.036, 2.907, -2.313], [-1.259, 0.727, -2.313], [-2.518, 2.907, -2.313], [-6.294, 0.727, -2.313], [-7.553, 2.907, -2.313], [-2.518, 1.454, -1.799], [-3.777, 3.634, -1.799], [0.0, 1.454, -1.799], [-1.259, 3.634, -1.799], [-5.036, 1.454, -1.799], [-6.294, 3.634, -1.799], [-2.518, 1.454, -0.257], [-3.777, 3.634, -0.257], [0.0, 1.454, -0.257], [-1.259, 3.634, -0.257], [-5.036, 1.454, -0.257], [-6.294, 3.634, -0.257], [-1.259, 2.18, 0.257], [-2.518, 4.361, 0.257], [-6.294, 2.18, 0.257], [0.0, 4.361, 0.257], [-3.777, 2.18, 0.257], [-5.036, 4.361, 0.257], [-1.259, 2.18, 1.799], [-2.518, 4.361, 1.799], [-6.294, 2.18, 1.799], [0.0, 4.361, 1.799], [-3.777, 2.18, 1.799], [-5.036, 4.361, 1.799], [0.0, 2.907, 2.313], [-1.259, 0.727, 2.313], [-5.036, 2.907, 2.313], [-6.294, 0.727, 2.313], [-2.518, 2.907, 2.313], [-3.777, 0.727, 2.313], [-0.002, 2.908, 3.855], [-1.256, 0.72, 3.856], [-5.035, 2.912, 3.855], [-6.294, 0.723, 3.856], [-2.518, 2.9, 3.856], [-3.78, 0.724, 3.856], [-7.553, 1.454, 4.366], [-5.038, 1.457, 4.367], [-6.297, 3.631, 4.372], [-2.518, 1.446, 4.366], [-3.774, 3.632, 4.37], [-1.263, 3.629, 4.374], [0.002, 1.444, 5.914], [-2.518, 1.449, 5.914], [-5.035, 1.447, 5.916], [-3.773, 3.629, 5.917], [-6.292, 3.627, 5.919], [-1.262, 3.623, 5.922], [-6.296, 2.176, 6.425], [-7.556, 4.35, 6.422], [-5.031, 4.353, 6.423], [-3.779, 2.174, 6.422], [-2.518, 4.361, 6.429], [-1.255, 2.167, 6.427], [-6.286, 2.176, 7.999], [-3.765, 2.179, 7.99], [-5.032, 0.008, 7.993], [-2.506, 4.365, 8.001], [-1.255, 2.186, 7.997], [-7.544, 4.369, 7.988], [-7.547, 2.921, 8.441], [-5.02, 2.906, 8.44], [-1.243, 0.726, 8.452], [-3.772, 0.733, 8.448], [-6.288, 0.726, 8.524], [-2.513, 2.913, 8.52], [-1.234, 0.756, 10.471], [-5.011, 2.936, 10.468], [-7.527, 2.898, 10.472], [-3.75, 0.717, 10.474], [-6.274, 0.734, 10.797], [-2.497, 2.915, 10.795], [-0.624, 3.994, 12.969], [-4.401, 1.815, 12.969], [-5.649, 3.977, 12.928], [-1.872, 1.796, 12.928], [-6.931, 1.831, 12.928], [-3.154, 4.012, 12.927], [-3.776, 0.72, 15.232], [-7.553, 2.9, 15.232], [-2.518, 2.902, 15.269], [-6.294, 0.722, 15.269], [-5.036, 2.904, 15.232], [-1.259, 0.724, 15.232], [-5.665, 3.99, 17.561], [-1.888, 1.809, 17.561], [-4.406, 1.812, 17.524], [-0.63, 3.992, 17.524], [-6.925, 1.814, 17.561], [-3.148, 3.994, 17.56]]}}], "run_times": ["structure search with the learned potential PET-MAD, 5 runs (116 to 240 atoms): 872 to 1,506 s each on 16 vCPUs (AMD EPYC).", "r²SCAN relaxation in our DFT code, 2 runs (156 to 240 atoms): 128 to 549 s each on 16 vCPUs (AMD EPYC).", "r²SCAN single point in our DFT code (240 atoms): 403 s on 16 vCPUs (AMD EPYC).", "r²SCAN single point in our DFT code (156 atoms): 73 s on 16 vCPUs (AMD EPYC)."]}